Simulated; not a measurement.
{"property": "core-level binding energies and their shifts (XPS)", "surface": "bare Ir(111)", "species": "C2H4 (ethylene), adsorbed whole. 2 of its C are each bonded to 1 Ir of the surface.", "structure_from": "r²SCAN+rVV10 in our DFT code relaxed it, after a search with a learned potential. It's the lowest structure found in which the adsorbate stays whole, and its reactions, which may lead lower, weren't searched for. In that functional it lies at -1.45 eV from the clean slab and the free adsorbate.", "series": ["Core levels after adsorption of the C2 hydrocarbons on bare Ir(111), changing the order of the C–C bond", "Core levels after adsorption of C2H4 on the close-packed faces of bare metals, changing the metal"], "slab": "The slab was cut from the bulk crystal, with 4 atomic layers. The lowest 2 are held at the bulk's places. Here its cell has 64 Ir, 2 C and 4 H in all, on 1.02 nm², which makes 0.98 of the added species per nm².", "definition": "A binding energy is the energy that takes one electron out of that atom's core shell, with the other electrons relaxed and the nuclei held, as in the main line of an X-ray photoelectron spectrum (XPS). It counts from the Fermi level. For a shift from a gas, the clean face's work function is added. A shift is this line less the other, so that a positive one is a higher binding energy. Its initial-state part is the change in the depth of the shell's Kohn–Sham level without a hole, and its final-state part is the rest, which is negative where the hole is better screened. Satellites, multiplets and vibrations are left out.", "method": "Plane-wave PAW DFT in VASP 6.6.1, in r²SCAN, RPBE and PBEsol, all on that one structure, with a cutoff of 450 eV, real-space projectors, Gaussian smearing of 0.15 eV, a shifted 3×3 mesh, and the Coulomb kernel cut off across the vacuum. The PAW files are Ir, C and H. Each energy is the difference of two self-consistent total energies, with and without the hole (ΔSCF). The hole is spherical and has no spin, and the rest of the core is frozen. The runs have no spin. The electron goes to the Fermi level. Our own classical correction, for a charge and its mirror image with the calculated dipole, takes out the repulsion of the hole's periodic images. Charges are Bader's, from critic2, and count the hole's own. They're only a rough guide to a shift, since a hole makes its atom's basin swell, and the border between two atoms of one element moves easily. So a species' gain of Bader electrons overstates what the hole draws from the slab, most of all where its atom is bonded to the surface. A bond here is a distance within about 0.4 Å of the sum of two covalent radii.", "scale": "The calculation gives only differences, so each functional is made to match one measured line of each element, which no shift depends on: C 1s at 290.84 eV in CH4 gas (as given by Wang and Chong, 2025); Ir 4f7/2 at 60.8 eV from the Fermi level in iridium (as given by the X-Ray Data Booklet).", "known_errors": "Our lab check was on faces of metals, clean and with atoms or small molecules. r²SCAN missed 19 measured shifts of the substrate's own top atoms by 0.07 eV on average, or 20% of their mean size (RPBE by 0.06 eV and PBEsol by 0.06 eV), and by 0.1 at most, and had the right sign in 15 of the 15 of 0.2 eV or more. It missed 34 binding energies by 0.20 eV on average, or 0.05% (RPBE by 0.26 eV and PBEsol by 0.27 eV), and by 0.7 at most. In a change of those from one species or surface to another it missed by 0.29 eV, or 23% of the changes' mean size. That met our own marks. On the molecules by which we chose the PAW files, r²SCAN's shifts differed on average from those of all-electron PySCF, whose whole core relaxes, by 0.05 eV for C (1%; 10 molecules; 0.03 eV in the final-state part alone). No all-electron calculation has tested the frozen core of Ir. In tests on Al, Cu or Ru, a line moved by 0.02 eV on average and 0.07 at most with the holes twice as far apart, at the same coverage (6 holes, in PBEsol); by 0.01 eV on average and 0.02 at most with a finer k-mesh (6 holes, in PBEsol); by 0.04 eV on average and 0.14 at most with a cutoff of 600 eV and exact projectors (6 holes, in r²SCAN). At the top of a tall species the holes' distance moved one by 0.11 eV. No thicker slab of a metal was tested. No shift of a surface species from a free molecule was checked against measurements, and such a one also has the error of the face's vacuum level. The lines are for this coverage, and include the field of the species in the other cells. In three PBEsol tests outside metals, a quarter of the coverage moved a line by 0.14 to 0.37 eV, or 14 to 27% of the species' change to the vacuum level. A line also depends on its structure: bonds 0.02 Å shorter moved one molecule's Hf 4f by 0.22 eV.", "substrate": {"about": "Its own lines are of a hole in a supercell of 64 atoms of the bulk crystal, at the slab's calculated lattice. The scales' crystals have lattices of their own, so even a pure metal's line can differ a little from the one that sets its scale.", "binding_energy_eV": {"Ir 4f7/2": {"r²SCAN": 60.81, "RPBE": 60.81, "PBEsol": 60.81}}, "clean_face's_work_function_eV": {"r²SCAN": 5.56, "RPBE": 5.35, "PBEsol": 5.64}, "work_function_with_the_species_in_r²SCAN_eV": 5.15}, "lines": [{"line": "C 1s", "atom": "C1", "which_is": "C in C2H4, bonded to 2 H and C, and to Ir of the surface", "atoms_like_it_with_itself": 2, "bond_lengths_ang": {"H": [1.09, 1.09], "C": [1.49], "surface Ir": [2.13]}, "height_over_the_clean_face's_outermost_heavy_atom_ang": 2.1, "binding_energy_eV": {"r²SCAN": 282.95, "RPBE": 283.06, "PBEsol": 283.11}, "shifts": [{"from": "free C2H4's C bonded to 2 H and C", "eV": {"r²SCAN": -2.32, "RPBE": -2.4, "PBEsol": -2.18}, "initial-state_part_in_r²SCAN_eV": 1.18, "final-state_part_in_r²SCAN_eV": -3.5}], "in_r²SCAN": {"bader_charge_without_and_with_the_hole_e": [-0.1, -1.1], "species'_gain_of_bader_electrons_with_the_hole": 0.81, "correction_for_the_hole's_images_already_included_eV": -0.02}}, {"line": "Ir 4f7/2", "atom": "Ir2", "which_is": "surface Ir bonded to 9 Ir, and to C of the species", "atoms_like_it_with_itself": 2, "bond_lengths_ang": {"Ir": "2.70 to 2.76", "species C": [2.14]}, "height_over_the_clean_face's_outermost_heavy_atom_ang": 0.1, "binding_energy_eV": {"r²SCAN": 60.43, "RPBE": 60.44, "PBEsol": 60.44}, "shifts": [{"from": "the substrate's own line", "eV": {"r²SCAN": -0.38, "RPBE": -0.36, "PBEsol": -0.36}, "initial-state_part_in_r²SCAN_eV": -0.47, "final-state_part_in_r²SCAN_eV": 0.09}], "in_r²SCAN": {"bader_charge_without_and_with_the_hole_e": [0.05, -0.12], "correction_for_the_hole's_images_already_included_eV": 0.0}}], "agreement_of_the_functionals": {"shifts_whose_sign_they_agree_on": 2, "shifts_whose_sign_they_disagree_on": 0, "their_mean_span": "0.12 eV, or 9% of the shifts' mean size"}, "clean_face's_top_atoms'_binding_energies_in_r²SCAN_eV": ["Ir bonded to 9 Ir, 0.0 Å deep: 60.34", "Ir bonded to 12 Ir, 2.2 Å deep: 60.96"], "structure": {"about": "In Å, with z along the outward normal. The atoms with lines are numbered, and the rest of the species and the slab's nearest atoms follow.", "cell_ang": [[10.844, 0.0, 0.0], [-5.422, 9.391, 0.0], [0.0, 0.0, 20.0]], "atoms": ["C1 0.00 0.00 0.00", "Ir2 1.06 -1.82 -2.05", "C 0.77 -1.28 0.00", "H -1.00 -0.08 0.42", "H 0.53 0.84 0.44", "H 1.77 -1.20 0.42", "H 0.23 -2.12 0.44", "Ir -0.28 0.52 -2.05", "Ir -0.30 -4.18 -2.16", "Ir 2.42 -4.18 -2.16", "Ir 3.78 -1.83 -2.16", "Ir -0.29 -1.04 -4.30", "Ir 2.40 -1.05 -4.32", "Ir 2.46 0.54 -2.17", "Ir 1.06 -3.38 -4.32", "Ir -1.69 -1.85 -2.17", "Ir -3.01 0.52 -2.16", "Ir 1.06 2.88 -2.16"]}, "run_times": ["the ground state of a slab in VASP, in PBEsol and then RPBE and then r²SCAN (70 atoms): 2,923 s on 16 vCPUs (AMD EPYC).", "a core hole of a slab in VASP, in PBEsol and then RPBE and then r²SCAN, 2 runs (70 atoms): 1,479 to 2,665 s each on 16 vCPUs (AMD EPYC, Intel Xeon)."]}